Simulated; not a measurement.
{"formula": "CuAs4S3Cl", "space_group": "Pbcm", "property": "electric field gradients and quadrupole couplings", "method": {"name": "r²SCAN+rVV10", "program": "dft", "known_error": "In our tests on 74 crystals, 83 quadrupole couplings of various elements lay typically 10% from the measured ones, and within 25% four times in five, though small ones can be far off."}, "notes": ["The gradients are for atoms at rest. Vzz is the tensor's principal value of largest size. A coupling is the size of eQVzz/h, for the isotope's tabulated quadrupole moment Q (Stone, IAEA, INDC(NDS)-0833, 2021). A site's number counts its element's sites in the structure's order.", "The remaining notes are on the crystal's structure and ground state.", "r²SCAN binds monovalent Cu in halides too weakly against divalent Cu and the metal, by 0.3 to 0.5 eV for each Cu atom in our tests against measurement. So it makes the real CuCl, CuBr and CuI unstable, and halides with less Cu too stable.", "r²SCAN+rVV10 puts Cu's and Ag's filled d levels too high, so such a compound's gap is typically 0.6 to 1.1 eV too narrow, and can close."], "caution": "Some of these results are doubtful; see the notes after them.", "values": {"sites": {"Cu": {"Vzz_1e21_V_per_m2": -0.91, "asymmetry": 0.55, "Vzz_axis": "at 49° to its shortest bond (to S)", "isotope": "63Cu", "quadrupole_coupling_size_MHz": 4.82, "highest_NQR_line_MHz": 2.53}, "As1": {"Vzz_1e21_V_per_m2": 18.1, "asymmetry": 0.17, "isotope": "75As", "quadrupole_coupling_size_MHz": 136, "highest_NQR_line_MHz": 68.5}, "As2": {"Vzz_1e21_V_per_m2": -20.0, "asymmetry": 0.14, "isotope": "75As", "quadrupole_coupling_size_MHz": 151, "highest_NQR_line_MHz": 75.5}, "As3": {"Vzz_1e21_V_per_m2": 19.3, "asymmetry": 0.15, "isotope": "75As", "quadrupole_coupling_size_MHz": 145, "highest_NQR_line_MHz": 72.7}, "S1": {"Vzz_1e21_V_per_m2": -17.4, "asymmetry": 0.87, "isotope": "33S", "quadrupole_coupling_size_MHz": 29.3, "highest_NQR_line_MHz": 16.4}, "S2": {"Vzz_1e21_V_per_m2": -14.7, "asymmetry": 0.92, "isotope": "33S", "quadrupole_coupling_size_MHz": 24.7, "highest_NQR_line_MHz": 14.0}, "Cl": {"Vzz_1e21_V_per_m2": -7.79, "asymmetry": 0.27, "isotope": "35Cl", "quadrupole_coupling_size_MHz": 15.4, "highest_NQR_line_MHz": 7.78}}}, "structure": {"cell": {"a": 10.944, "b": 11.03, "c": 7.141}, "sites": [["Cu", "4c", 0.1954, 0.25, 0], ["As", "4d", 0.2513, 0.7149, 0.25], ["As", "4d", 0.431, 0.4409, 0.25], ["As", "8e", 0.1402, 0.5541, 0.0761], ["S", "4d", 0.4427, 0.6436, 0.25], ["S", "8e", 0.2948, 0.0736, 0.5088], ["Cl", "4d", 0.0556, 0.2353, 0.25]], "relaxed_in": "r²SCAN+rVV10", "starting_structure": "a calculated one from the Materials Project"}, "ground_state": {"method": "r²SCAN+rVV10", "program": "dft", "energy_above_hull_meV_per_atom": 14, "magnetic_order": "none"}, "notes_on_the_results": {"notes": ["By Löwdin's projections, Cu's d orbitals hold 9.79 electrons, and dxy + dx²−y² − (dxz + dyz)/2 − dz² is 0.00, with z along the axis of Vzz. These counts move charge from anions to cations, so they compare only between sites with like neighbours, and to about 0.03 electron. A positive imbalance makes Vzz more positive, but uneven p orbitals, which aren't counted, often outweigh it.", "Where the asymmetry is near 1, Vzz's sign and axis say little."]}, "run_times": {"this_property": ["r²SCAN+rVV10 single point with electric field gradients (36 atoms, 54 k-points): 39 s on 16 vCPUs (AMD EPYC).", "r²SCAN+rVV10 single point (36 atoms, 54 k-points): 50 s on 16 vCPUs (AMD EPYC).", "Together these used 24 vCPU-minutes."]}}